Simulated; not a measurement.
{"formula": "La2CuZn", "space_group": "P4/mmm", "property": "optical response and colour of a metal", "method": {"name": "r²SCAN", "program": "dft", "known_error": "In our tests on 21 metals, its reflectance near 633 nm missed the measured one by 4 percentage points in the median, but by 19 to 28 in copper, TiN and AuAl₂, and in an earlier test by 38 in VN."}, "notes": ["The spectrum is that of independent particles, without local fields or spin–orbit coupling. The free electrons' damping isn't calculated, but taken as 0.1 eV. The transitions between bands are smeared by 0.1 eV, and their lifetimes, which would smooth peaks and dips, are left out.", "A reflectance is a flat surface's at normal incidence, and the colour is that of its mirror reflection in daylight. They and ε are means over polarisations. The film is free-standing and has that mean ε, and the sunlight is AM1.5G. The sphere is far smaller than the wavelength, and a value for a range is a mean over photon energy. The dip is the lowest clear local minimum from 390 to 750 nm, and its place is only rough.", "r²SCAN puts the filled d bands of Cu too high, so any transitions from them begin too low, in a true metal by some tenths of an eV. r²SCAN misplaces the f levels of La, so the transitions from or to them are unreliable.", "The lowest plasmon is taken as the first energy at which ε₁ rises through zero with an ε₂ under 2, or under 5 if that zero is sharp. The strongest peak of energy loss can lie far higher. Over 8 eV ε₁ often grazes zero, so the plasmon can be many eV wide, and another zero could have counted. Its energy hasn't been tested against measurement."], "caution": "The crystal's structure or ground state is in some doubt; see the notes after the results.", "structure": {"cell": {"a": 3.707, "c": 7.389}, "sites": [["La", "2g", 0, 0, 0.2408], ["Cu", "1c", 0.5, 0.5, 0], ["Zn", "1d", 0.5, 0.5, 0.5]], "relaxed_in": "r²SCAN", "starting_structure": "a calculated one from the Alexandria database"}, "values": {"unscreened_plasma_energy_of_free_electrons_eV": 4.59, "polarisation_of_plasmon_and_onset": "none, as they are those of the mean ε", "lowest_plasmon_eV": 11.63, "interband_onset_eV": null, "reflectance_percent": {"450 nm": 60, "550 nm": 60, "633 nm": 56, "650 nm": 55}, "permittivity_at_633_nm": {"ε1": -2.5, "ε2": 20}, "dip_in_reflectance": {"wavelength_nm": 660, "reflectance_percent": 55}, "interband_ε2": {"0.5 eV": 57, "0.75 eV": 34, "1 eV": 25, "1.25 eV": 24, "1.5 eV": 23, "2 eV": 20, "3 eV": 7.8, "5 eV": 7.2}, "plasmonic_quality_−ε1/ε2_at_633_nm": 0.12, "colour_CIELAB": {"L*": 81, "a*": -3, "b*": 1, "C*": 3}, "sunlight_absorbed_by_an_opaque_piece_percent": 38, "daylight_through_a_10_nm_film_percent": 24, "width_of_hyperbolic_range_eV": 0.0, "absorption_of_a_small_sphere_in_water_um2_per_um3": {"400 to 700 nm": 22, "700 to 1350 nm": 6.1}, "mean_interband_ε2_from_800_to_2500_nm": 30}, "ground_state": {"method": "r²SCAN", "program": "dft", "energy_above_hull_meV_per_atom": 32, "magnetic_order": "none"}, "notes_on_the_results": {"notes": ["The mean ε₁ first rises through zero at 4.03 eV, but with an ε₂ of 6.7 that is too damped to count as a plasmon. The lowest zero that is sharp, or has little loss, is the plasmon at 11.63 eV.", "Up to 8 eV, the mean ε₂ of the transitions between bands has a local peak of 8.2 at 4.4 eV. It is already over 1 at 0.3 eV, the lowest energy that is looked at, so no onset is given. A clear window, in which it stays under 1 just above the plasmon, is looked for only where the plasmon lies under 5 eV.", "At 633 nm, depending on the polarisation, it reflects 55% across c and 58% along c, a contrast of 3 points.", "Between 0.5 and 5 eV, a small sphere of it in water absorbs with its most prominent peak at 3.88 eV, where its cross-section for each volume is 55 μm² per μm³ and ε is −1.3 + 6.3i for the polarisation that absorbs most. By 5 eV that cross-section has risen further, to 69. The sphere's plasmon needs ε₁ near −3.5 and a small ε₂.", "The remaining notes are on the crystal's structure and ground state.", "Learned potentials relaxed some other structures of this formula and put them higher, and DFT didn't calculate them, so one may still be lower."]}, "run_times": {"this_property": ["r²SCAN single point with independent-particle optics (4 atoms, 576 k-points, 81 bands, k·p interpolation between the k-points): 47 s on 4 vCPUs (AMD EPYC)."]}}